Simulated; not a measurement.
{"fragment": "NO", "formula": "NO", "face": "θ-CuAl₂(001)", "about": "Part of a network of reactions for the thermal atomic layer deposition of CuAl2 on itself. The slab was cut from the crystal at rev-vdW-DF2's lattice (a = 6.044, c = 4.870 Å), and is 7.1 Å thick, with its lowest 55% of atoms held and Al outermost. In rev-vdW-DF2 it had the lowest surface energy of 29 endings of 9 low-index faces that aren't polar, each in its smallest cell, at chemical potentials midway between those of the film's equilibria with its two neighbouring solids. In rev-vdW-DF2's tests of this slab with Cl, CO and an adatom, a finer k-mesh than the energies' moved an energy of adsorption by up to 0.07 eV (5.8%), a wider cell (where the site was the same) by 0.02 eV (1.8%), and more held layers by 0.10 eV (8.0%), where the percentages are of those energies' mean size. The film is taken to be this form of the crystal, though it may grow in another, or be amorphous.", "method": "Plane-wave PAW DFT. rev-vdW-DF2 made the structures and vibrations, from starts that learned potentials proposed, and r²SCAN+rVV10, optB88-vdW and RPBE are single points on those structures. optB88-vdW is close kin to rev-vdW-DF2, so their agreement shows little, and RPBE has no dispersion, so it binds large fragments too weakly. A star marks what is adsorbed. Each fragment is alone in its cell on a clean face, where a film that grows is crowded and rough. Energies are electronic, with no zero-point energy unless they say so. The slab is Al64Cu24, with its lowest 48 atoms held, in a cell of 1.46 nm² by 22.5 Å, with a dipole correction. Its k-mesh is 3×3 for structures and 3×3 for energies, which are extrapolated from a Gaussian smearing of 0.2 eV. Each energy had a search for lower electronic states. rev-vdW-DF2's also tested for a magnet, and the other methods have spin only where it found one. Free molecules and solids were relaxed in rev-vdW-DF2 too, in cells and meshes of their own, and each method has one cutoff for them and the slab. Atoms count as bonded within 1.22 times the sum of their covalent radii plus 0.1 Å, and hollows of different stacking aren't told apart. Wavenumbers are with the slab held still, so by the reduced mass the stretch of a bond to one of its atoms is too low, by up to about half where that atom is much the lighter.", "search": "The learned potential PET-MAD relaxed 40 starts, which were made by docking it at random sites. It then tried 16 changes to the lowest. Another learned potential relaxed 48 more starts. DFT relaxed 4 of the proposed structures.", "known_errors": ["Against 9 binding energies of H, O and small molecules on Ru, Rh and Ir, derived from measurements, the mean absolute error was 0.33 eV (29% of the mean size) in rev-vdW-DF2, 0.49 (43%) in r²SCAN+rVV10, 0.33 (29%) in optB88-vdW and 0.29 (25%) in RPBE. In rev-vdW-DF2, all of them were too strong. RPBE's error is mostly that of NH₃ and two alkanes, which it binds too weakly or not at all. In rev-vdW-DF2, 7 differences between them of over 0.2 eV (0.61 on average) were 25% off, and 100% had the right sign. So rev-vdW-DF2 missed our pass mark (0.2 eV and 25%, with differences under 50% off and 85% right in sign). Trends between faces are barely tested. No measured case had a halogen, a precursor or a large ligand, or was on Mo or a compound.", "A random 75 early fragments were searched again, about three times as hard and from another seed. In rev-vdW-DF2 that found a state over 0.1 eV lower (3% of a mean formation energy) in 6 of them, by at most 0.8 eV. The larger ones among them had had about 50 to 65 starts on PET-MAD, where later ones have 112."], "first_starts_that_became_something_else_on_PET-MAD": {"N* + O*": 13}, "adsorption_energy_eV": {"reaction": "NO(g) → NO*", "unpaired_electrons_in_the_gas": 1, "rev-vdW-DF2": -3.35, "r²SCAN+rVV10": -3.43, "optB88-vdW": -3.49, "RPBE": -2.67, "range": "0.82 eV, 25% of their mean size (0.14 eV without RPBE)", "signs": "agree"}, "formation_energy_eV": {"reaction": "NH3(g) + H2O(g) → NO* + 2.5 H2(g)", "rev-vdW-DF2": 0.86, "r²SCAN+rVV10": 1.03, "optB88-vdW": 0.61, "RPBE": 1.43, "range": "0.82 eV, 83% of their mean size (0.42 eV without RPBE)", "signs": "agree"}, "desorption": {"about": "Whole, by detailed balance with an ideal gas, assuming that every collision sticks with no barrier, on 15 sites a nm². It may react sooner. The adsorbate's atoms vibrate harmonically on a rigid slab, with imaginary modes and those under 50 cm⁻¹ raised to that, which understates the entropy of what is loosely bound.", "°C": [200, 300, 400], "rev-vdW-DF2_zero_point_change_on_adsorbing_eV": 0.05, "free_energy_of_adsorption_at_10_Pa_eV": {"rev-vdW-DF2": [-2.1, -1.84, -1.59], "r²SCAN+rVV10": [-2.18, -1.92, -1.66], "optB88-vdW": [-2.23, -1.98, -1.72], "RPBE": [-1.42, -1.16, -0.9]}, "log10_rate_constant_per_s": {"rev-vdW-DF2": [-18.2, -12.1, -7.8], "r²SCAN+rVV10": [-19.0, -12.7, -8.4], "optB88-vdW": [-19.6, -13.3, -8.8], "RPBE": [-10.9, -6.0, -2.7], "range": [8.7, 7.3, 6.1], "range_without_RPBE": [1.4, 1.2, 1.0]}}, "in_rev-vdW-DF2": {"bonded": "N to 2 Al; O to 1 Al", "bonds_to_the_slab_Å": {"N1–Al(s)": [1.86, 1.86], "O2–Al(s)": [1.79]}, "own_bonds_Å": {"N1–O2": 1.47}, "bader_charge_e": -2.28, "bader_charges_e": {"N1": -1.32, "O2": -0.96}, "work_function_eV": {"clean": 4.06, "with_it": 4.41}, "largest_move_of_a_slab_atom_Å": 0.37, "wavenumbers_cm-1": "171 224 396 512 596 769", "poses_and_their_eV_above_it_on_the_structures_mesh": [["N to 2 Al; O to 1 Al", 0.0], ["N to 3 Al; O to 1 Al", 0.09]], "structure_Å": "N1 0.00 0.00 1.18; O2 0.97 0.97 1.71; Al(s) 0.86 -1.26 0.12; Al(s) -1.26 0.86 0.12; Al(s) 1.77 1.77 0.32"}, "doubts": ["Some of these results are doubtful; see the notes after them."], "notes_on_the_results": {"doubts": ["In DFT 1 of its 4 starts didn't stay whole, and the lowest of those became N* + O*, so this minimum may be a high and short-lived one, whose energy is no guide to how strongly the face binds it."]}, "run_times": ["a search for a fragment's poses with the learned potential PET-MAD (90 atoms): 192 s on 16 vCPUs (AMD EPYC).", "relaxations with a learned potential, and not DFT (90 atoms): 10 s on one shared H100.", "rev-vdW-DF2 relaxation of a slab, 5 runs (88 to 90 atoms): 45 to 308 s each on 16 vCPUs (AMD EPYC).", "rev-vdW-DF2 single point on a slab, with a search for lower electronic states, 4 runs (88 to 90 atoms): 23 to 259 s each on 16 vCPUs (AMD EPYC).", "r²SCAN+rVV10 single point on a slab, with a search for lower electronic states, 2 runs (88 to 90 atoms): 96 to 145 s each on 16 vCPUs (AMD EPYC).", "optB88-vdW single point on a slab, with a search for lower electronic states, 2 runs (88 to 90 atoms): 29 to 63 s each on 16 vCPUs (AMD EPYC).", "RPBE single point on a slab, with a search for lower electronic states, 2 runs (88 to 90 atoms): 28 to 33 s each on 16 vCPUs (AMD EPYC).", "rev-vdW-DF2 force constants of an adsorbate by finite differences in the DFT code (90 atoms): 377 s on 16 vCPUs (AMD EPYC)."]}